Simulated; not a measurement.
{"material": "amorphous Nb₀.₉Ga₀.₁O₂.₄ on 4H-SiC", "family": "amorphous insulators on GaN and silicon carbide", "design": {"channel": "4H-SiC", "host": "Nb", "guest": "Ga", "share": 0.1, "nitrogen": 0}, "what": "one cell of amorphous Nb₀.₉Ga₀.₁O₂.₄", "formula": "Ga3Nb27O72", "method": "Quenched from the melt with the learned potential PET-MAD, which also gave the vibrations, and relaxed with its cell in r²SCAN (our DFT code). The gap with vibrations is from one snapshot, so its difference from the gap at rest is noisy. A gap is at Γ. It passes over one filled level for every 20 anions, and up to as many empty ones that are spread over fewer than ten atoms. Our DFT code is version 0.2.0, and VASP is version 6.6.1, in our patched build r10. PET-MAD gives forces in two ways, as the gradient of its energy and by a quicker direct prediction, which needn't agree with it. This cell was quenched with the gradient, and the glasses in the method's own check against measurements with the direct forces. The optical permittivity is from r²SCAN in VASP.", "check_against_measurements": {"summary": "Barriers for holes were compared with 18 photoemission values from three groups, mostly of simple oxides on GaN. A change of insulator within one group's values was 0.63 eV off, against 1.03 eV for predicting no change, but among the metal oxides alone it was hardly better than predicting no change. Barriers for electrons failed the same check (1.6 eV off, no better than no change), and oxynitrides, the interface's own dipole and the other properties are unchecked.", "properties": {"barrier for holes": {"bar": "missed, with an error in a change of 0.63 eV, where 0.5 was allowed and predicting no change gives 1.03", "least_change_taken_as_resolved": "0.65 eV"}}, "failed": {"barrier for electrons": "an error in a change of 1.63 eV, against a bar of 0.50 and 1.60 for predicting no change"}}, "known_limit": "Against 12 measured cases on GaN and SiC, ten of this method's conduction edges were within about 0.8 eV, as often high as low. MgO's was about 3 eV too low, and that of an oxide of Al and Ti 1.5 eV too high. So a change in the barrier for electrons between insulators was no better than predicting none.", "caveats": ["By our own rule, a cell is partly crystallised if its cations' strongest Bragg peak is over half a perfect crystal's. Glassy ones have 0.15 to 0.4 of it, and some lie between.", "The hybrid's gaps of these glasses can miss those of real films by about 2 eV either way. Silica's is 9.9 eV against a measured 8.9 (Afanas'ev and Stesmans, 2000), and MgO's barriers on GaN are 2.3 eV for holes and 0.1 for electrons, against a measured 1.2 and 2.8 (Supardan and colleagues, 2019)."], "quench_ps": 14.1, "partly_crystallised": false, "density_g_cm3": 4.017, "optical_permittivity_zz": 4.106, "gap_ev": {"r2scan": 3.577, "hse06": 4.602, "dielectric_dependent_pbe0": 5.308, "dielectric_dependent_pbe0_with_vibrations": 5.125}, "cations": {"Ga": {"anions_around": 4.0, "median_bond_angstrom": 1.842}, "Nb": {"anions_around": 5.222, "median_bond_angstrom": 1.942}}, "largest_force_left_ev_angstrom": 0.056, "structure_from_learned_potential": {"lattice_angstrom": [[11.754, 0.0, 0.0], [0.0, 11.754, 0.0], [0.0, 0.0, 11.754]], "sites_fractional": [["Ga", 0.0265, 0.9365, 0.2867], ["O", 0.895, 0.418, 0.7123], ["Nb", 0.6719, 0.6594, 0.5425], ["O", 0.0509, 0.5662, 0.8286], ["Nb", 0.2096, 0.3514, 0.4929], ["O", 0.9976, 0.4552, 0.177], ["O", 0.7147, 0.4562, 0.1172], ["Nb", 0.0759, 0.6305, 0.5103], ["O", 0.0226, 0.7935, 0.5181], ["O", 0.9555, 0.6163, 0.6162], ["O", 0.583, 0.4746, 0.8943], ["Nb", 0.7126, 0.4204, 0.9622], ["O", 0.9342, 0.2238, 0.1092], ["O", 0.3612, 0.5951, 0.8098], ["O", 0.3467, 0.3766, 0.9379], ["Nb", 0.3832, 0.7367, 0.5017], ["Nb", 0.5547, 0.1352, 0.3759], ["Nb", 0.6689, 0.9833, 0.6286], ["Ga", 0.3208, 0.2231, 0.7441], ["Nb", 0.3117, 0.2765, 0.0517], ["O", 0.3324, 0.08, 0.683], ["O", 0.2193, 0.201, 0.8677], ["O", 0.2559, 0.3146, 0.6405], ["O", 0.7241, 0.149, 0.3827], ["O", 0.7074, 0.0909, 0.7382], ["O", 0.0322, 0.6058, 0.3684], ["O", 0.4169, 0.5672, 0.0578], ["O", 0.8477, 0.8324, 0.3528], ["O", 0.9136, 0.0272, 0.2258], ["Nb", 0.0151, 0.6431, 0.1952], ["O", 0.5609, 0.1617, 0.2099], ["O", 0.3823, 0.3479, 0.1805], ["Nb", 0.8296, 0.7662, 0.9846], ["Nb", 0.6086, 0.2109, 0.8193], ["O", 0.2066, 0.7874, 0.7502], ["O", 0.1612, 0.2696, 0.1027], ["O", 0.8687, 0.7291, 0.8345], ["Nb", 0.3164, 0.6506, 0.142], ["Nb", 0.083, 0.1178, 0.8437], ["O", 0.5893, 0.2588, 0.9813], ["Nb", 0.9181, 0.5809, 0.7722], ["O", 0.246, 0.7181, 0.9958], ["O", 0.2288, 0.9365, 0.5271], ["Nb", 0.8347, 0.2808, 0.7077], ["O", 0.7672, 0.284, 0.8754], ["O", 0.8831, 0.9037, 0.034], ["O", 0.3463, 0.4154, 0.4446], ["O", 0.7278, 0.5797, 0.6547], ["O", 0.5792, 0.49, 0.2822], ["Nb", 0.3137, 0.7385, 0.8591], ["O", 0.9473, 0.2402, 0.3325], ["O", 0.7253, 0.6788, 0.0773], ["O", 0.023, 0.0622, 0.976], ["O", 0.814, 0.0108, 0.5528], ["O", 0.9788, 0.0033, 0.43], ["Nb", 0.7057, 0.5943, 0.2172], ["O", 0.7172, 0.6097, 0.4047], ["O", 0.167, 0.596, 0.1645], ["O", 0.3655, 0.9074, 0.831], ["Nb", 0.0427, 0.3166, 0.2117], ["Nb", 0.2737, 0.9341, 0.6939], ["O", 0.5516, 0.0657, 0.8906], ["O", 0.237, 0.6724, 0.505], ["O", 0.3933, 0.8308, 0.623], ["O", 0.8554, 0.6048, 0.2426], ["O", 0.4761, 0.7548, 0.923], ["O", 0.6767, 0.2945, 0.687], ["O", 0.4219, 0.8231, 0.3789], ["Nb", 0.5656, 0.1132, 0.063], ["O", 0.5842, 0.8912, 0.7308], ["Nb", 0.511, 0.8563, 0.2314], ["Ga", 0.4324, 0.5054, 0.9132], ["O", 0.115, 0.4683, 0.5367], ["Nb", 0.888, 0.0742, 0.0798], ["O", 0.1255, 0.0017, 0.7488], ["Nb", 0.885, 0.8665, 0.4905], ["O", 0.8809, 0.2295, 0.558], ["O", 0.149, 0.3429, 0.3298], ["O", 0.3932, 0.144, 0.0489], ["Nb", 0.241, 0.0528, 0.4209], ["O", 0.4691, 0.2581, 0.7728], ["O", 0.3902, 0.0887, 0.3844], ["Nb", 0.5472, 0.8902, 0.8913], ["O", 0.6912, 0.8517, 0.9285], ["O", 0.366, 0.7989, 0.173], ["O", 0.3666, 0.5748, 0.2835], ["O", 0.0464, 0.7937, 0.2351], ["O", 0.6013, 0.7324, 0.2417], ["O", 0.1756, 0.1827, 0.4787], ["O", 0.9545, 0.6782, 0.0535], ["Nb", 0.8749, 0.1404, 0.4272], ["O", 0.5722, 0.0571, 0.5331], ["O", 0.532, 0.9448, 0.0806], ["Nb", 0.4398, 0.4293, 0.3073], ["O", 0.7313, 0.0895, 0.0557], ["O", 0.9628, 0.1924, 0.7773], ["O", 0.8195, 0.5132, 0.9034], ["O", 0.1659, 0.0091, 0.2892], ["O", 0.733, 0.8166, 0.5662], ["O", 0.5074, 0.6404, 0.5333], ["O", 0.5144, 0.2855, 0.3846], ["O", 0.5767, 0.972, 0.3121]]}, "structure_after_r2scan": {"lattice_angstrom": [[11.762, -0.057, -0.155], [-0.057, 11.716, -0.097], [-0.155, -0.097, 11.61]], "sites_fractional": [["Ga", 0.0285, 0.9398, 0.2879], ["O", 0.8939, 0.4133, 0.7139], ["Nb", 0.6745, 0.6575, 0.5466], ["O", 0.0481, 0.5687, 0.8301], ["Nb", 0.2142, 0.358, 0.4992], ["O", 0.996, 0.4572, 0.1752], ["O", 0.7153, 0.4552, 0.1211], ["Nb", 0.0758, 0.6316, 0.515], ["O", 0.0252, 0.7926, 0.5173], ["O", 0.9503, 0.6159, 0.6149], ["O", 0.5813, 0.4756, 0.8929], ["Nb", 0.7106, 0.4216, 0.9634], ["O", 0.9353, 0.2217, 0.1091], ["O", 0.3557, 0.589, 0.8001], ["O", 0.3488, 0.3724, 0.9292], ["Nb", 0.3831, 0.7343, 0.4945], ["Nb", 0.558, 0.1424, 0.3803], ["Nb", 0.6737, 0.9803, 0.6297], ["Ga", 0.3217, 0.2255, 0.7522], ["Nb", 0.3087, 0.2758, 0.0448], ["O", 0.3225, 0.0816, 0.6869], ["O", 0.2211, 0.1979, 0.8761], ["O", 0.2628, 0.3215, 0.648], ["O", 0.7271, 0.1528, 0.384], ["O", 0.7189, 0.0828, 0.7463], ["O", 0.0355, 0.6008, 0.3699], ["O", 0.4139, 0.5655, 0.0535], ["O", 0.8411, 0.8339, 0.3525], ["O", 0.9102, 0.0318, 0.2343], ["Nb", 0.0157, 0.6422, 0.1979], ["O", 0.5616, 0.1636, 0.2119], ["O", 0.3791, 0.3515, 0.178], ["Nb", 0.8265, 0.7625, 0.9858], ["Nb", 0.6129, 0.2057, 0.8172], ["O", 0.2002, 0.7828, 0.7389], ["O", 0.1607, 0.2734, 0.1001], ["O", 0.8649, 0.7289, 0.8338], ["Nb", 0.3158, 0.6509, 0.1374], ["Nb", 0.0827, 0.1123, 0.8526], ["O", 0.5921, 0.2582, 0.9806], ["Nb", 0.9143, 0.5792, 0.7712], ["O", 0.2434, 0.7134, 0.9868], ["O", 0.2252, 0.941, 0.5221], ["Nb", 0.8377, 0.2732, 0.7065], ["O", 0.7654, 0.2858, 0.8735], ["O", 0.8796, 0.9014, 0.0405], ["O", 0.3497, 0.4229, 0.4489], ["O", 0.7265, 0.5755, 0.6604], ["O", 0.5758, 0.4938, 0.2812], ["Nb", 0.3087, 0.7332, 0.8496], ["O", 0.9517, 0.2431, 0.3322], ["O", 0.7229, 0.6764, 0.0777], ["O", 0.0251, 0.0551, 0.9841], ["O", 0.8137, 0.0101, 0.5479], ["O", 0.9842, 0.002, 0.4342], ["Nb", 0.7054, 0.5956, 0.2206], ["O", 0.7216, 0.6071, 0.4085], ["O", 0.1665, 0.5984, 0.1619], ["O", 0.3603, 0.9037, 0.8286], ["Nb", 0.0454, 0.32, 0.2115], ["Nb", 0.2669, 0.9332, 0.6903], ["O", 0.5517, 0.0638, 0.8866], ["O", 0.2375, 0.6708, 0.5025], ["O", 0.3874, 0.8301, 0.6179], ["O", 0.856, 0.6093, 0.2444], ["O", 0.4736, 0.7488, 0.9126], ["O", 0.6802, 0.2792, 0.6777], ["O", 0.4176, 0.8269, 0.3742], ["Nb", 0.5633, 0.1138, 0.0626], ["O", 0.582, 0.8888, 0.7261], ["Nb", 0.5107, 0.8577, 0.2319], ["Ga", 0.431, 0.5048, 0.907], ["O", 0.1167, 0.4703, 0.5452], ["Nb", 0.8857, 0.072, 0.0824], ["O", 0.1212, 0.9961, 0.7545], ["Nb", 0.886, 0.866, 0.4913], ["O", 0.8926, 0.2246, 0.5583], ["O", 0.1526, 0.3497, 0.3312], ["O", 0.3929, 0.1451, 0.0479], ["Nb", 0.243, 0.0601, 0.4203], ["O", 0.4742, 0.254, 0.769], ["O", 0.3925, 0.0962, 0.3883], ["Nb", 0.5447, 0.8865, 0.8878], ["O", 0.6876, 0.8479, 0.9282], ["O", 0.3669, 0.8006, 0.1631], ["O", 0.367, 0.5812, 0.284], ["O", 0.0462, 0.7945, 0.2417], ["O", 0.6029, 0.7357, 0.2449], ["O", 0.1775, 0.1892, 0.4803], ["O", 0.9522, 0.6777, 0.0547], ["Nb", 0.8809, 0.1392, 0.4219], ["O", 0.5783, 0.062, 0.5375], ["O", 0.531, 0.9458, 0.0767], ["Nb", 0.4371, 0.4339, 0.3084], ["O", 0.73, 0.0901, 0.0568], ["O", 0.9626, 0.1877, 0.7868], ["O", 0.8171, 0.5143, 0.9048], ["O", 0.1656, 0.0179, 0.285], ["O", 0.7389, 0.8144, 0.5716], ["O", 0.5109, 0.6437, 0.5286], ["O", 0.5188, 0.2923, 0.3884], ["O", 0.575, 0.9766, 0.3129]]}, "run_times": ["r²SCAN and HSE06 on the channel's crystal in our DFT code (8 atoms): 8 s on 16 vCPUs (Intel Xeon).", "melt and quench of the insulator on the channel with PET-MAD, 10 runs (275 atoms): 618 to 1,947 s each on 16 vCPUs (AMD EPYC, Intel Xeon).", "r²SCAN relaxation of the stack in our DFT code, 10 runs (371 atoms): 246 to 676 s each on 16 vCPUs (AMD EPYC, Intel Xeon).", "melt, quench and vibrations of the glass with PET-MAD, on its energy's gradient, 6 runs (102 atoms): 3,285 to 3,329 s each on 4 vCPUs (AMD EPYC).", "r²SCAN relaxation of the glass in our DFT code, 6 runs (102 atoms): 168 to 467 s each on 16 vCPUs (AMD EPYC, Intel Xeon).", "levels of the glass in our DFT code, once with HSE06 and twice with dielectric-dependent PBE0, 6 runs (102 atoms): 267 to 766 s each on 16 vCPUs (AMD EPYC, Intel Xeon)."]}